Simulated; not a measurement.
{"formula": "IrAuB", "space_group": "Fddd", "property": "Bader charges", "method": {"name": "r²SCAN, with Bader's analysis of the density", "program": "our DFT code", "known_error": "In our tests on over 100 crystals, our DFT code's and VASP's mean charges of an element differed by 0.01 e in the median, and by about 0.3 e at most, in perchlorates, where our DFT code's match a calculation with all the electrons."}, "notes": ["A Bader charge is not an oxidation state: in a salt it's usually smaller, and in an alloy it also counts how the atoms share the space.", "Our own script averages the atoms' charges, and gives any maximum of the density on a bond between two like atoms of a non-metal or metalloid to those atoms.", "Electrons between the atoms, as in an electride, count as an atom's unless the density has a maximum there.", "The values leave out spin–orbit coupling."], "values": {"mean_charges_e": {"Ir": -0.3, "Au": 0.01, "B": 0.29}, "mean_basin_volumes_Å3": {"Ir": 16.1, "Au": 17.3, "B": 6.4}}, "structure": {"origin_choice": 2, "cell": {"a": 6.706, "b": 9.273, "c": 10.244}, "sites": [["Ir", "16g", 0.125, 0.125, 0.4901], ["Au", "16c", 0, 0, 0], ["B", "16f", 0.125, 0.4473, 0.125]], "relaxed_in": "r²SCAN", "starting_structure": "a calculated one from the Alexandria database"}, "ground_state": {"method": "r²SCAN", "program": "our DFT code", "energy_above_hull_meV_per_atom": 79, "magnetic_order": "none"}, "notes_on_the_results": {"notes": ["The remaining notes are on the crystal's structure and ground state.", "The crystal's relaxation began in space group Fdd2 with 12 atoms in the primitive cell, and ended within 0.03 Å of the higher symmetry of space group Fddd."]}, "run_times": {"this_property": ["Our DFT code, r²SCAN single point with Bader charges (12 atoms, 576 k-points): 17 s on 16 vCPUs (AMD EPYC)."]}}